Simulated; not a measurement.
{"title": "Nb dissolved in hexagonal VN", "series": ["Guests in hexagonal VN, between the sites", "Guests in hexagonal VN, on the V site", "Nb in conducting nitrides, between the sites", "Nb in conducting nitrides, on a metal's site"], "method": "Plane-wave PAW DFT in our DFT code, in a neutral periodic cell of the ideal crystal, of fixed size, at 0 K, with no zero-point energy or spin–orbit coupling. The learned potential PET-OMat-S 1.0 proposed starting structures, and gives none of the values. r²SCAN relaxed them with quicker settings: a 2×2×2 k-mesh, a smearing of 0.2 eV, coarser grids, larger cores for a host's late metals, and plane waves that fade out around 390 eV. r²SCAN's energies are single points at those structures, on a 6×6×6 mesh (interpolated from a coarser one) with that cutoff at 510 eV and a search for lower electronic and magnetic states, and are extrapolated from a smearing of 0.1 eV to none. PBEsol, RPBE and optB86b-vdW gave single points on the coarse mesh, with spin only where r²SCAN has moments and with those structures stretched to each one's own lattice, and take r²SCAN's correction for the mesh.", "definitions": "A solution energy is that of putting one guest atom in the crystal, and is positive where that costs energy. The guest comes from body-centred cubic Nb. A removed host atom goes to a reservoir at either of two limits. Each is where the host meets that pure element (body-centred cubic V; N₂ gas) or, if that comes first, where the other element's vacancies cost nothing. Each method has its own limits, which are named as in r²SCAN. These are outer bounds, which ignore antisites, the host's other compounds and any that the guest would form. A relaxation volume is by how much the defect would swell the crystal at a fixed shape (which the bulk modulus also assumes), from the cell's pressure. The strain energy is roughly what that swelling would take off the solution energy, and hasn't been taken off. A route's highest saddle includes the making of any vacancy, and so is its activation energy in equilibrium, along its easiest direction. Routes and sites that aren't listed aren't compared, and may be lower.", "known_errors": "These solution energies haven't been checked against measurements. Interstitials' barriers in compounds haven't been checked against measurements. In compounds, activation energies were on average 51% off the measured ones, and 9 of 10 were too high. That misses our mark for the values. In tests, a final mesh 1.6 times as dense moved 9 solution energies by 0.03 eV on average (0.9% of their size, and 0.06 eV at most). Cells of twice the size moved 15 solution energies by 0.05 eV on average (1.4% of their size, and 0.19 eV at most). VASP in our DFT code's place moved 9 solution energies by 0.01 eV on average (0.3% of their size, and 0.03 eV at most).", "host": {"name": "hexagonal VN", "structure": "WC type", "space_group": "P-6m2 (187)", "r²SCAN lattice constants, Å": [2.728, 2.728, 2.633], "r²SCAN bulk modulus, GPa": 359, "supercell": "128 sites, at least 10.53 Å from their images", "formation energy, eV per atom": {"r²SCAN": -1.35, "PBEsol": -1.38, "RPBE": -0.97, "optB86b-vdW": -1.37}, "r²SCAN mean Bader charges, e": {"V": 1.49, "N": -1.49}, "r²SCAN chemical potentials, in eV from the pure elements'": {"V-rich": {"V": 0.0, "N": -2.71}, "N-rich": {"V": -2.71, "N": 0.0}}}, "sites": {"on the V site": {"solution energy, eV": {"against pure V": {"r²SCAN": 0.67, "PBEsol": 0.72, "RPBE": 0.56, "optB86b-vdW": 0.65}, "V-rich": {"r²SCAN": 0.67, "PBEsol": 0.72, "RPBE": 0.56, "optB86b-vdW": 0.65}, "N-rich": {"r²SCAN": -2.04, "PBEsol": -2.04, "RPBE": -1.39, "optB86b-vdW": -2.08}}, "agreement": "r²SCAN, PBEsol, RPBE and optB86b-vdW put its value against pure V from 0.56 to 0.72 eV, a spread of 24% of r²SCAN's value.", "in r²SCAN": {"guest's nearest atoms' distances, Å": {"N": [2.11, 2.11, 2.11, 2.11, 2.11, 2.11], "V": [2.67, 2.67]}, "guest's Bader charge, e": 1.8, "guest's Bader volume, Å³": 10.0, "guest's moment, μB": 0.0, "relaxation volume, Å³": 5.4, "those distances in the perfect crystal, Å": {"N": [2.05, 2.05, 2.05, 2.05, 2.05, 2.05], "V": [2.63, 2.63]}, "guest's distance from the site, Å": 0.0, "largest move of a host atom, Å": 0.06, "strain energy of the fixed cell, eV": 0.03, "atoms around the guest (x y z from it, Å)": "N 1.40 -0.81 -1.35; N 1.40 -0.81 1.35; N -1.40 -0.81 -1.35; N 0.00 1.62 1.35; N -1.40 -0.81 1.35; N 0.00 1.62 -1.35; V 0.00 0.00 -2.67; V 0.00 0.00 2.67; V -2.76 0.00 0.00; V -1.38 -2.39 0.00; V -1.38 2.39 0.00; V 1.38 2.39 0.00; V 1.38 -2.39 0.00; V 2.76 0.00 0.00; N 0.00 -3.16 -1.32; N 2.73 1.58 -1.32; N 0.00 -3.16 1.32; N 2.73 1.58 1.32; N -2.73 1.58 -1.32; N -2.73 1.58 1.32"}}, "added, as an interstitial": {"solution energy, eV": {"r²SCAN": 9.89, "PBEsol": 9.96, "RPBE": 9.25, "optB86b-vdW": 9.62}, "agreement": "r²SCAN, PBEsol, RPBE and optB86b-vdW put it from 9.25 to 9.96 eV, a spread of 7% of r²SCAN's value.", "in r²SCAN": {"form": "The guest is on a site of V, 0.06 Å from its centre. An atom of V (2.9 Å from the guest) lies off the sites, 1.67 Å from an atom of N.", "guest's nearest atoms' distances, Å": {"N": [2.09, 2.11, 2.12, 2.12, 2.14, 2.14], "V": [2.67]}, "guest's Bader charge, e": 1.8, "guest's Bader volume, Å³": 10.3, "guest's moment, μB": 0.0, "relaxation volume, Å³": 24.5, "atoms around the guest (x y z from it, Å)": "N 1.00 -0.58 1.74; N 1.40 -0.81 -1.36; N -1.42 -0.79 -1.37; N -0.03 1.62 -1.37; N -1.48 -0.78 1.33; N -0.07 1.67 1.33; V -0.02 0.01 -2.67; V -1.43 -2.37 -0.03; V 1.34 2.42 -0.03; V -0.21 0.12 2.76; V -2.78 0.02 -0.03; V -1.41 2.39 -0.03; V 2.31 -1.34 1.05; V 1.27 -2.68 -0.20; V 2.95 0.24 -0.20; N -0.06 -3.18 1.29; N 2.72 1.64 1.29; N -2.77 1.60 1.28; N -2.76 1.59 -1.36; N -0.12 -3.17 -1.43; N 2.69 1.69 -1.43", "strain energy of the fixed cell, eV": 0.62}}}, "compared": {"V-rich": {"lowest of these sites": {"r²SCAN": "V site", "PBEsol": "V site", "RPBE": "V site", "optB86b-vdW": "V site"}, "each route's highest saddle over the guest on its lowest site, eV": {"as an interstitial": {"r²SCAN": 12.25, "PBEsol": 12.35, "RPBE": 11.62, "optB86b-vdW": 11.98}, "by V vacancies": {"r²SCAN": 6.92, "PBEsol": 7.2, "RPBE": 6.31, "optB86b-vdW": 7.07}}, "lowest of these routes": {"r²SCAN": "by V vacancies", "PBEsol": "by V vacancies", "RPBE": "by V vacancies", "optB86b-vdW": "by V vacancies"}}, "N-rich": {"lowest of these sites": {"r²SCAN": "V site", "PBEsol": "V site", "RPBE": "V site", "optB86b-vdW": "V site"}, "each route's highest saddle over the guest on its lowest site, eV": {"as an interstitial": {"r²SCAN": 14.96, "PBEsol": 15.1, "RPBE": 13.57, "optB86b-vdW": 14.72}, "by V vacancies": {"r²SCAN": 4.21, "PBEsol": 4.45, "RPBE": 4.36, "optB86b-vdW": 4.34}}, "lowest of these routes": {"r²SCAN": "by V vacancies", "PBEsol": "by V vacancies", "RPBE": "by V vacancies", "optB86b-vdW": "by V vacancies"}}}, "run_times": ["r²SCAN relaxation of the perfect supercell, in our DFT code (128 atoms): 50 s on 16 vCPUs (AMD EPYC).", "r²SCAN single points at the full cutoff, on the fine mesh with a search for lower electronic states, and on the coarse mesh, in our DFT code (128 atoms): 379 s on 32 vCPUs (AMD EPYC).", "single points in PBEsol, RPBE, optB86b-vdW, in our DFT code (128 atoms): 97 s on 8 vCPUs (AMD EPYC).", "relaxations of a reference crystal or molecule in each functional, in our DFT code, 8 runs (1 to 2 atoms): 7 to 26 s each on 8 vCPUs (AMD EPYC).", "a search for single sites' forms with the learned potential PET-OMat-S 1.0, which only proposes structures (128 atoms): 57 s on 4 vCPUs (Intel Xeon).", "r²SCAN relaxations of one site, in our DFT code (128 atoms): 215 s on 8 vCPUs (AMD EPYC 9755).", "r²SCAN single points at the full cutoff, on the fine mesh with a search for lower electronic states, and on the coarse mesh, in our DFT code, 8 runs (128 to 129 atoms): 34 to 54 s each on one H100.", "single points in PBEsol, RPBE, optB86b-vdW, in our DFT code, 2 runs (128 to 129 atoms): 14 to 54 s each on one H100.", "a search for forms and paths with the learned potential PET-OMat-S 1.0, which only proposes structures (129 atoms): 3,064 s on 8 vCPUs (Intel Xeon).", "a stretch of the search for the lowest path, which is many r²SCAN relaxations and elastic bands, in our DFT code (129 atoms): 1,459 s on one H100."]}